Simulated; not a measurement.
{"formula": "CuCm2(SO4)2(TeO3)2", "space_group": "P-1", "property": "refractive index and optical absorption", "method": {"name": "r²SCAN by independent particles, moved to HSE06's gap, without excitons, local fields, phonons or spin–orbit coupling", "program": "dft", "known_error": "We have no test on magnets, and in our tests on 54 other crystals with direct gaps over 1.2 eV, it missed the refractive index measured below the gap by 3% on average."}, "notes": ["The onsets share the error of HSE06's gap. We have no test on such magnets, and in our tests on four magnetic dioxides of actinides HSE06 missed the measured gap by 0.3 eV on average.", "The remaining notes are on the crystal's structure and ground state.", "Nearly all the compounds of Cm from which the hull is built are copies of like elements' compounds, so a missing competing phase is likelier than usual.", "r²SCAN can choose the wrong magnetic order, or give one to a crystal that really has none."], "caution": "Some of these results are doubtful; see the notes after them.", "structure": {"cell": {"a": 5.219, "b": 7.996, "c": 8.299, "alpha": 61.96, "beta": 74.22, "gamma": 85.4}, "sites": [["Cu", "1a", 0, 0, 0], ["Cm", "2i", 0.0685, 0.2495, 0.5201], ["Te", "2i", 0.4925, 0.7318, 0.1477], ["S", "2i", 0.2556, 0.7443, 0.7556], ["O", "2i", 0.1347, 0.7455, 0.9356], ["O", "2i", 0.1522, 0.5832, 0.7453], ["O", "2i", 0.1829, 0.9171, 0.5963], ["O", "2i", 0.2549, 0.9277, 0.1504], ["O", "2i", 0.2636, 0.5628, 0.383], ["O", "2i", 0.27, 0.1852, 0.7649], ["O", "2i", 0.4521, 0.2609, 0.2765]], "relaxed_in": "r²SCAN", "starting_structure": "a guess, made by putting other elements into another crystal's structure, with its cell estimated from like compounds, by learned potentials and a fit to DFT's volumes"}, "values": {"refractive_index_at_long_wavelengths": 1.81, "electronic_permittivity": 3.26, "refractive_index_at_589_nm": 1.83, "refractive_index_at_589_nm_by_polarisation": {"at 35° from c": 1.77, "at 58° from b": 1.84, "at 10° from a": 1.86}, "birefringence_at_long_wavelengths": 0.082, "birefringence_at_589_nm": 0.091, "abbe_number": 53, "onset_of_direct_absorption_at_1_per_μm_eV": 4.59, "onset_above_band_gap_eV": 0.23, "onset_of_direct_absorption_at_10_per_μm_eV": 6.54, "direct_absorption_at_589_nm_per_μm": 0, "efficiency_of_an_ideal_solar_cell_0.5_μm_thick_by_direct_absorption_percent": 0.0}, "ground_state": {"method": "r²SCAN", "program": "dft", "energy_above_hull_meV_per_atom": 0, "magnetic_order": "antiferromagnetic"}, "notes_on_the_results": {"notes": ["Every transition is moved up by 2.61 eV, which makes the least direct gap 4.37 eV, as in HSE06. That is also its band gap, to within 0.02 eV.", "The transition across r²SCAN's least direct gap is forbidden or nearly so: its Kane energy 2|p|²/m is under 0.01 eV. No transition at that point up to 3.0 eV higher has a mean Kane energy of 1 eV.", "Some polarisation reaches 1 per μm at 4.58 eV, but from 4.72 to 5.00 eV none does, and only at 6.54 eV do they all. The first polarisation lies at 9° from a and the last at 16° from b, 83° apart. In between, the strongest absorption falls back to 0.00 per μm, at 4.77 eV.", "Up to 11 eV, the mean ε₂, smoothed by 0.1 eV, has peaks of 0.16 at 4.6 eV, 0.37 at 5.3 eV and 3.2 at 8.4 eV.", "The shift exceeds the gap that it corrects, so the strength of the absorption near the edge is uncertain. Where that absorption is strong, the index is uncertain too, even at long wavelengths. In a magnet one shift for all transitions is crude, and those within an ion's own shell, which colour many such crystals, are missing. If p, d or f levels of Cm and Te form a band edge, spin–orbit coupling mixes them, which can brighten a weak or forbidden transition, though not one that parity forbids, and can shrink the spread between polarisations. r²SCAN misplaces the f levels of Cm, so the transitions from or to them are unreliable.", "A weaker band lies below the main absorption, and the onset at 1 per μm may be either's.", "The remaining notes are on the crystal's structure and ground state.", "Without a U, the gap in r²SCAN of a compound with moments on an open d shell can be several times too narrow."]}, "run_times": {"this_property": ["HSE06 single point with band energies (42 atoms, 18 k-points, bands at 8 k-points, spin-polarised): 11 min on 32 vCPUs (AMD EPYC).", "r²SCAN single point with independent-particle optics, 2 runs (42 atoms, 80 k-points, spin-polarised): 5.3 min (1 k-point for the optics, 108 empty bands) and 47 min (174 empty bands, k·p interpolation between the k-points) on 16 vCPUs (Intel Xeon).", "Together these used 20 vCPU-hours."]}}